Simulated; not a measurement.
{"step": "MoF5* + Si* → MoF4* + SiF*", "covered_by": "Si*, 12 in the cell, or 10.7 a nm²", "face": "Mo(110)", "about": "Part of a network of reactions for the thermal atomic layer deposition of Mo on itself. The slab was cut from the crystal at rev-vdW-DF2's lattice (a = 3.149 Å), and is 6.7 Å thick, with its lowest 50% of atoms held. In rev-vdW-DF2's tests of this slab with Cl, CO and an adatom, a finer k-mesh than the energies' moved an energy of adsorption by up to 0.03 eV (1.5%), a wider cell (where the site was the same) by 0.02 eV (0.8%), and more held layers by 0.02 eV (0.9%), where the percentages are of those energies' mean size. ", "method": "Plane-wave PAW DFT in our DFT code. rev-vdW-DF2 made the structures and vibrations, from starts that learned potentials proposed, and r²SCAN+rVV10, optB88-vdW and RPBE are single points on those structures. optB88-vdW is close kin to rev-vdW-DF2, so their agreement shows little. RPBE has no dispersion, so it binds large fragments too weakly, to the slab and to each other. A star marks what is adsorbed. Energies are electronic, with no zero-point energy unless they say so. PET-MAD ran with D3 dispersion. The slab is Mo64, with its lowest 32 atoms held, in a cell of 1.12 nm² by 25 Å, with a dipole correction. Its k-mesh is 2×2 shifted for structures and 3×3 for energies, which are extrapolated from a Gaussian smearing of 0.2 eV. Each energy had a search for lower electronic states. rev-vdW-DF2's also tested for a magnet, and the other methods have spin only where it found one. In a bond or a structure the slab's atoms are marked (s) and the layer's (l), and z is from the slab's highest atom under the layer alone. Atoms count as bonded within 1.22 times the sum of their covalent radii plus 0.1 Å, and hollows of different stacking aren't told apart. Wavenumbers are with the slab held still, so by the reduced mass the stretch of a bond to one of its atoms is too low, by up to about half where that atom is much the lighter. The layer is held still too, so the stretch of a heavy atom's bond to one of its light atoms can be several times too low. The layer serves as the surface. Its atoms stay near their places in the lowest arrangement found in which all touch the slab, and none of the slab's moves by over about 1.8 Å. Each energy is taken against that layer alone. Whatever the equation names is added to the whole layer. Whether such a layer would form, or last at a process's temperature, isn't tested here. Each reactant and product is at its lowest found, in a cell of its own with the whole layer.", "the_layer_alone_in_rev-vdW-DF2": {"copies_by_their_bonds": {"Si to 4 Mo": 8, "Si to 3 Mo": 4}, "contacts_of_bonding_length_between_copies": {"Si–Si": 12}}, "search": "The learned potential PET-MAD began 36 scans and 80 guesses with the bonds half made, and refined the lowest. DFT tried 1 of its lowest paths, and a lower one may exist. Moves between sites are taken to be faster than the step.", "known_errors": ["Against 15 barriers of small molecules on Ru, Rh, Ir and NiAl, derived from measurements (three are those of functionals that match molecular beams, one of them RPBE), the mean absolute error was 0.41 eV (46% of the mean size) in rev-vdW-DF2, 0.50 (55%) in r²SCAN+rVV10, 0.35 (39%) in optB88-vdW and 0.16 (18%) in RPBE. On average rev-vdW-DF2 put the 7 from the gas 0.56 eV (77%) too low, the 5 splittings on the surface 0.29 eV (31%) too low and the 3 recombinations 0.28 eV (22%) too high. In rev-vdW-DF2, 29 differences between them of over 0.2 eV (0.87 on average) were 58% off, and 86% had the right sign. So rev-vdW-DF2 missed our pass mark (0.2 eV and 25%, with differences under 50% off and 85% right in sign). RPBE met it. Trends between faces are barely tested. No measured case had a halogen, a precursor or a large ligand, or was on Mo or a silicide.", "In all 26 whole reactions that were checked against tabulated enthalpies (of metal halides, carbonyls and RuO₄), all four methods put the way from the gaseous precursor to the film too far uphill, by a mean 1.6 to 1.9 eV a molecule (47% to 57% of the mean size). Their spread doesn't show this error, and how it's shared among the steps is unknown.", "That check is of clean faces. Among spectators only two values were checked, water's binding among O on Ru and CO's barrier to burning among O on Rh (with 0.44 of a layer, against the measured 0.5), and the mean absolute error was 0.18 eV (20% of the mean size) in rev-vdW-DF2, 0.33 (37%) in r²SCAN+rVV10, 0.18 (21%) in optB88-vdW and 0.27 (30%) in RPBE. These are too few for a pass.", "A lower arrangement may exist. A fragment that is no step's reactant has seldom had such a start.", "Of 161 random states and tops on covered faces, a search twice as long from another seed found one lower by over 0.1 eV for 29 (18%), by 1.12 eV at most, and only a higher one for 25. It found one for 1 of the 2 that had none.", "In 14 random cases with no spin in the narrower cells, VASP's r²SCAN+rVV10 gave the saddles' heights over their two ends within 0.008 eV of this program's on average (1.0% of their mean size), and 0.04 eV at worst."], "outcome": "On the lowest proposed path DFT couldn't converge this step's saddle, so the barrier is only an estimate, which may be too high or too low. The top is no stationary point: DFT relaxed it with its reacting coordinates held where PET-MAD's path was highest, and with springs on any other bond within the adsorbate that was about to part. ", "top_above_the_reactants_eV": {"clean": {"rev-vdW-DF2": 0.74, "r²SCAN+rVV10": 0.83, "optB88-vdW": 0.73, "RPBE": 0.75}}, "in_rev-vdW-DF2": {"apart": {"MoF5*": "Mo to 1 Si; F to 1 Si (×2)", "Si*": "Si to 3 Mo and 2 Si"}, "at_the_top": {"bonds_to_the_slab_Å": {"Mo1–Si(l)": [2.57, 2.8], "F3–Si(l)": [1.67], "Si7–Si(l)": [2.38, 2.38], "Si7–Mo(s)": [2.66, 2.67, 2.69]}, "own_bonds_Å": {"Mo1–F2": 1.87, "Mo1–F3": 2.43, "Mo1–F4": 1.9, "Mo1–F5": 1.88, "Mo1–F6": 1.94}, "bader_charge_e": -1.07, "bader_charges_e": {"Mo1": 2.12, "F2": -0.56, "F3": -0.86, "F4": -0.6, "F5": -0.58, "F6": -0.65, "Si7": 0.05}, "work_function_eV": {"the_layer_alone": 5.19, "with_it": 5.85}, "moment_of_the_cell_μB": 0.5, "wavenumbers_cm-1": "79i 45 51 71 102 116 138 173 195 212 217 252 256 267 281 339 451 537 562 623 641"}}, "notes": ["The equation's Si* is a further atom on the whole layer, which is often bound more weakly than the layer's own, and its coverage isn't the layer's. Handing the same piece to the layer's own atoms is another step, the plain splitting."], "doubts": ["Some of these results are doubtful; see the notes after them."], "notes_on_the_results": {"doubts": ["In MoF5* one Mo–F bond is 2.55 Å, against another's 1.86, so that ligand has nearly left.", "In MoF5* one Mo–F bond is 2.49 Å, against another's 1.86, so that ligand has nearly left.", "In rev-vdW-DF2 4 of 5 starts of MoF5* on the clean face didn't stay as they were. The lowest of those became MoF4* + F*, 0.76 eV below the given state, which may be short-lived.", "On PET-MAD 55 of 64 starts of MoF5* on the clean face broke up, so it may split as it lands. Its state is only the lowest that stayed whole.", "In rev-vdW-DF2 1 of 5 starts of Si* didn't stay as they were. The lowest of those moved an atom of the surface by 1.9 Å, 0.33 eV above the given state.", "The top moves an atom of the slab or the layer by 0.87 Å, so it doesn't simply lie on the face as that was cut."]}, "run_times": ["a search for a fragment's layers with the learned potential PET-MAD (89 atoms): 1,412 s on 16 vCPUs (AMD EPYC).", "anneals by molecular dynamics, and relaxations with a learned potential, and not DFT (76 atoms): 113 s on one shared H100.", "relaxations with a learned potential, and not DFT (76 atoms): 1 s on one shared H100.", "rev-vdW-DF2 relaxation of a slab in our DFT code, 5 runs (76 atoms): 47 to 78 s each on 16 vCPUs (AMD EPYC).", "rev-vdW-DF2 single point on a slab in our DFT code, with a search for lower electronic states, 4 runs (76 to 83 atoms): 22 to 1,251 s each on 16 vCPUs (AMD EPYC, Intel Xeon).", "a search for a fragment's poses with the learned potential PET-MAD (82 atoms): 838 s on 16 vCPUs (Intel Xeon).", "a search for a step's saddles with the learned potential PET-MAD (83 atoms): 2,991 s on 16 vCPUs (AMD EPYC).", "rev-vdW-DF2 search for a saddle and its ends in our DFT code, with the learned potential PET-MAD choosing the steps (83 atoms): 3,761 s on 16 vCPUs (Intel Xeon).", "r²SCAN+rVV10 single point on a slab in our DFT code, with a search for lower electronic states, 2 runs (76 to 83 atoms): 166 to 809 s each on 16 vCPUs (AMD EPYC).", "optB88-vdW single point on a slab in our DFT code, with a search for lower electronic states, 2 runs (76 to 83 atoms): 41 to 1,757 s each on 16 vCPUs (AMD EPYC, Intel Xeon).", "RPBE single point on a slab in our DFT code, with a search for lower electronic states, 2 runs (76 to 83 atoms): 73 to 859 s each on 16 vCPUs (Intel Xeon).", "rev-vdW-DF2 force constants of an adsorbate by finite differences in our DFT code, 2 runs (83 atoms): 751 to 866 s each on 16 vCPUs (AMD EPYC, Intel Xeon)."]}